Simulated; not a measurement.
{"formula": "Ba2AgZnN", "space_group": "P2_1/m", "property": "Bader charges", "method": {"name": "r²SCAN+rVV10, with Bader's analysis of the density", "program": "our DFT code", "known_error": "In our tests on over 100 crystals, our DFT code's and VASP's mean charges of an element differed by 0.01 e in the median, and by about 0.3 e at most, in perchlorates, where our DFT code's match a calculation with all the electrons."}, "notes": ["Sites are numbered by element in the order of the structure's list, and are given only where an element's atoms differ by 0.05 e or more.", "A Bader charge is not an oxidation state: in a salt it's usually smaller, and in an alloy it also counts how the atoms share the space.", "Our own script averages the atoms' charges, and gives any maximum of the density on a bond between two like atoms of a non-metal or metalloid to those atoms.", "Electrons between the atoms, as in an electride, count as an atom's unless the density has a maximum there."], "caution": "The crystal's structure or ground state is in some doubt; see the notes after the results.", "values": {"mean_charges_e": {"Ba": 1.25, "Ag": -0.93, "Zn": 0.11, "N": -1.69}, "charges_of_unlike_sites_e": {"Ba1": 1.22, "Ba2": 1.29}, "mean_basin_volumes_Å3": {"Ba": 29.5, "Ag": 36.5, "Zn": 20.6, "N": 18.8}}, "structure": {"cell": {"a": 7.396, "b": 4.312, "c": 8.981, "beta": 109.64}, "sites": [["Ba", "2e", 0.1836, 0.25, 0.3751], ["Ba", "2e", 0.2019, 0.25, 0.9613], ["Ag", "2e", 0.652, 0.25, 0.3033], ["Zn", "2e", 0.5508, 0.25, 0.7407], ["N", "2e", 0.8265, 0.25, 0.8316]], "relaxed_in": "r²SCAN+rVV10", "starting_structure": "a calculated one from the Alexandria database"}, "ground_state": {"method": "r²SCAN+rVV10", "program": "our DFT code", "energy_above_hull_meV_per_atom": 75, "magnetic_order": "ferromagnetic", "kind_of_order_is_decided_in_this_method": false}, "notes_on_the_results": {"notes": ["The remaining notes are on the crystal's structure and ground state.", "The magnetic order is undecided, since no order with opposed spins was tried. DFT often gives a metal weak moments that the real one lacks, so this one's may not be real."]}, "run_times": {"this_property": ["Our DFT code, r²SCAN+rVV10 single point with Bader charges (10 atoms, 336 k-points, spin-polarised): 51 s on 16 vCPUs (AMD EPYC)."]}}